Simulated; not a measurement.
{"formula": "Fe5RuAl6", "space_group": "P2/m", "property": "plasma frequency and Fermi velocity", "method": {"name": "r²SCAN", "program": "The DFT code and BoltzTraP2 26.3.1", "known_error": "In our tests on 28 metals, its plasma frequencies missed the measured ones by 13% in the median and were mostly too high, most of all in the magnets Fe and FeSn, at 1.7 and 2.6 times the measured."}, "notes": ["BoltzTraP2 interpolated the bands from 1424 irreducible k-points. The sums over the Fermi surface are at 300 K, without spin–orbit coupling. The plasma frequency is Drude's, unscreened. All electrons are taken to have one mean free path λ, which isn't calculated. Correlations that make electrons heavier are left out.", "These are the figures of the magnetic order that is given, and can change much with that order.", "The remaining notes are on the crystal's structure and ground state.", "r²SCAN puts the magnetic metals Cr, Fe and Co too low in energy beside many of their compounds, so one that has been made can seem unstable, most of all where that element is among its competing phases.", "r²SCAN can give a metal moments that are too large, or that the real one lacks, and can choose the wrong order."], "structure": {"cell": {"a": 4.072, "b": 5.957, "c": 6.371, "beta": 104.43}, "sites": [["Fe", "1a", 0, 0, 0], ["Fe", "2m", 0.3596, 0, 0.6479], ["Fe", "2n", 0.3603, 0.5, 0.6492], ["Ru", "1b", 0, 0.5, 0], ["Al", "2j", 0.5, 0.2405, 0], ["Al", "4o", 0.131, 0.2451, 0.3194]], "relaxed_in": "r²SCAN", "starting_structure": "a calculated one from the Alexandria database"}, "values": {"plasma_frequency_eV": 2.57, "rms_fermi_velocity_1e5_m_per_s": 3.04, "resistivity_times_mean_free_path_1e-16_ohm_m2": 24.8, "lowest_plasma_frequency_eV": 2.19, "highest_plasma_frequency_eV": 2.94, "resistivity_times_mean_free_path_along_best_axis_1e-16_ohm_m2": 20.5, "resistivity_times_mean_free_path_along_worst_axis_1e-16_ohm_m2": 30.0}, "ground_state": {"method": "r²SCAN", "program": "dft", "energy_above_hull_meV_per_atom": 81, "magnetic_order": "antiferromagnetic"}, "notes_on_the_results": {"notes": ["The plasma frequency is 2.94 eV at 3° from c, 2.52 at 3° from the normal to the bc plane and 2.19 along b, with a root mean square of 2.57. On their own k-mesh, these sums have 0.34 states per eV and atom at the Fermi level.", "The resistivity times λ is 20.5 × 10⁻¹⁶ Ω m² along c, 25.7 normal to the bc plane and 30.0 along b, with a harmonic mean of 24.8."]}, "run_times": {"this_property": ["r²SCAN single point with band energies, 11 runs (24 atoms, 288 k-points, spin-polarised): from 64 s (bands at 200 k-points) to 1.9 min (bands at 320 k-points) on 16 vCPUs (AMD EPYC), summing to 15 min.", "BoltzTraP2, band interpolation and Boltzmann transport, 4 runs (24 atoms, 20 bands): from 4 s (77 irreducible k-points) to 9 s (1,424 irreducible k-points) on 4 vCPUs (AMD EPYC), summing to 25 s.", "Together these used 3.9 vCPU-hours."]}}